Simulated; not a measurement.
{"formula": "LaY3Ti4O12", "space_group": "Pm", "property": "relaxed structure and formation energy", "method": {"name": "r²SCAN+U (U = 1.4 eV on Ti)", "program": "dft", "known_error": "On oxides and halides with a U in our tests, it missed measured formation enthalpies by 0.03 eV per atom and volumes by 1% on average. Its competing phases and elements may have used one too. Put on one zero, their energies agreed within 0.13 meV per atom in nine of ten, but about one magnetic run in fifty ended in another state."}, "notes": ["A learned potential took the relaxation's first steps, and DFT finished it. No distortion of lower symmetry was looked for, except any that an order of spins or orbitals brings, so the crystal may be unstable against one.", "The hull is built from a list of measured and predicted phases of these elements, in the same method. Most of those were relaxed by a learned potential and then loosely by DFT, which in a few left the potential's cell as it was.", "The energies of the metals with a U, and of O₂, F₂ and Cl₂, each have a shift that is fitted to measured formation enthalpies.", "A label such as Y1 counts that element's sites, in the structure's order.", "The formation energy is relative to double hcp La, hcp Y (ferromagnetic in r²SCAN, unlike the real metal; the moments lower that metal by about 40 meV per Y atom), Ti's fitted energy and O₂'s fitted energy.", "Our list of phases has no other structure of this formula, so none was compared.", "In our tests on six oxides and oxyhalides of Ti or V with one d electron, the gap in r²SCAN with a U was 0.1 to 0.7 eV too narrow in three, but about 0.8 too wide in the three whose measured gaps are only 0.1 to 0.2 eV.", "r²SCAN+U can choose the wrong magnetic order, or give one to a crystal that really has none.", "A U can give moments to a compound with one d electron that really has none, as it does the metal SrVO₃, and VO₂, whose ions really pair."], "caution": "Some of these results are doubtful; see the notes after them.", "values": {"formation_energy_eV_per_atom": -3.58, "energy_above_hull_meV_per_atom": 10, "band_gap_eV": 1.12, "gap_is_direct": false, "least_direct_gap_eV": 1.16, "density_g_per_cm3": 5.51, "volume_Å3_per_atom": 11.9, "magnetic_order": "ferromagnetic", "kind_of_order_is_decided_in_this_method": true, "net_moment_μB_per_formula_unit": 4.0, "dimensions_of_bonding": 3, "is_polar": true, "nearest_neighbours_Å": {"Ti–O": 2.02, "Y–O": 2.24, "La–O": 2.37}, "neighbours": {"La": "8 O at 2.37 to 2.74 Å [1 more O at 3.16 Å]", "Y1, Y2 and Y3": "8 O at 2.24 to 2.75 Å [1 more O at 3.28 to 3.34 Å]", "Ti1 and Ti2": "6 O at 2.02 to 2.11 Å [TiO₆ octahedron, angles 85 to 95°]", "O1 and O2": "2 Ti at 2.04 to 2.05 Å, 1 Y at 2.24 to 2.30 Å and 1 La at 2.37 to 2.50 Å", "O3 and O4": "2 Ti at 2.02 Å (137 to 140° apart) and 2 Y at 2.24 to 2.34 Å", "O5": "2 Ti at 2.02 and 2.07 Å (149° apart), 1 La at 2.39 Å and 2 Y at 2.52 and 2.68 Å", "O6": "2 Ti at 2.03 and 2.11 Å, 2 Y at 2.29 and 2.65 Å and 1 La at 2.65 Å", "O7": "2 Ti at 2.04 and 2.11 Å and 3 Y (1 at 2.31, 1 at 2.46 and 1 at 2.75 Å)", "O8": "2 Ti at 2.03 and 2.11 Å, 2 Y at 2.31 and 2.53 Å and 1 La at 2.74 Å"}, "shortest_distances_of_other_pairs_Å": {"Y–Ti": 3.09, "La–Ti": 3.16, "Y–Y": 3.75, "La–Y": 3.75, "Ti–Ti": 3.76}, "lowest_mixture_of_other_formulas": [{"formula": "YTiO3", "space_group": "Pnma", "share_of_atoms": 0.75, "formation_energy_eV_per_atom": -3.595, "structure_is_from": "the Materials Project"}, {"formula": "LaTiO3", "space_group": "Pnma", "share_of_atoms": 0.25, "formation_energy_eV_per_atom": -3.576, "structure_is_from": "the Materials Project"}], "energy_above_that_mixture_meV_per_atom": 10}, "structure": {"cell": {"a": 5.4, "b": 7.679, "c": 5.739, "beta": 90.07}, "sites": [["La", "1a", 0.0008, 0, 0.0023], ["Y", "1a", 0.4608, 0, 0.4928], ["Y", "1b", 0.5015, 0.5, 0.6359], ["Y", "1b", 0.9574, 0.5, 0.1442], ["Ti", "2c", 0.4797, 0.2554, 0.0654], ["Ti", "2c", 0.984, 0.2526, 0.5677], ["O", "1a", 0.5758, 0, 0.1068], ["O", "1a", 0.8625, 0, 0.5871], ["O", "1b", 0.103, 0.5, 0.5274], ["O", "1b", 0.3534, 0.5, 0.0197], ["O", "2c", 0.1822, 0.2031, 0.2673], ["O", "2c", 0.2984, 0.1979, 0.7487], ["O", "2c", 0.6796, 0.311, 0.3721], ["O", "2c", 0.7877, 0.3105, 0.8758]], "relaxed_in": "r²SCAN+U (U = 1.4 eV on Ti)", "before_relaxation": {"source": "a calculated one from the Materials Project", "space_group": "Pm", "cell": {"a": 5.399, "b": 7.751, "c": 5.736, "beta": 90}, "sites": [["La", "1a", 0, 0, 0], ["Y", "1a", 0.4608, 0, 0.4947], ["Y", "1b", 0.5007, 0.5, 0.6359], ["Y", "1b", 0.9619, 0.5, 0.1382], ["Ti", "2c", 0.4827, 0.2536, 0.0658], ["Ti", "2c", 0.9836, 0.2525, 0.5648], ["O", "1a", 0.5709, 0, 0.1053], ["O", "1a", 0.8678, 0, 0.5879], ["O", "1b", 0.0969, 0.5, 0.5247], ["O", "1b", 0.3638, 0.5, 0.0213], ["O", "2c", 0.1817, 0.2028, 0.2715], ["O", "2c", 0.2989, 0.1985, 0.7558], ["O", "2c", 0.6774, 0.3085, 0.3658], ["O", "2c", 0.7919, 0.3091, 0.8679]]}}, "notes_on_the_results": {"notes": ["Through its 8 O, La shares faces with 2 Ti, edges with 4 Y and 4 Ti, and corners with 6 Y and 2 Ti. Through its 8 O, Y1 shares faces with 2 Ti, edges with 2 La, 2 Y and 4 Ti, and corners with 2 La, 4 Y and 2 Ti. Through its 8 O, Y2 shares faces with 2 Ti, edges with 4 Y and 4 Ti, and corners with 4 La, 2 Y and 2 Ti. Through its 8 O, Y3 shares faces with 2 Ti, edges with 2 La, 2 Y and 4 Ti, and corners with 6 Y and 2 Ti. Through its 6 O, Ti1 shares faces with 2 Y, edges with 2 La and 2 Y, and corners with 2 Y and 6 Ti (Ti–O–Ti 137 to 149°). Through its 6 O, Ti2 shares faces with 1 La and 1 Y, edges with 4 Y, and corners with 1 La, 1 Y and 6 Ti (Ti–O–Ti 140 to 149°).", "Occupations of the d shells' natural orbitals, out of 1 for each spin, with U = 1.4 eV on Ti: Ti1, majority 0.93, 0.24, 0.22, 0.15, 0.11 and minority 0.22, 0.20, 0.11, 0.09, 0.08; Ti2, majority 0.92, 0.24, 0.22, 0.14, 0.12 and minority 0.22, 0.20, 0.10, 0.09, 0.08.", "The electrons with a U may settle in several states, and this is the lowest that a search found in this cell.", "The band gap is indirect, from a point near k = (0.07, 0.33, −0.29) to Γ. Both edges of the gap belong to the majority spin. The least direct gap within one spin lies at Γ. Here k is in the reciprocal axes of the conventional cell."]}, "run_times": {"relaxation_and_ground_state": ["The learned potential PET-MAD, first guess at the structure, which DFT may not use (20 atoms): 14 s on 4 vCPUs (AMD EPYC).", "r²SCAN+U single point, 11 runs (20 atoms): from 13 s (36 k-points, light settings) to 46 s (36 k-points, spin-polarised, light settings) on 4 vCPUs, summing to 5.8 min.", "r²SCAN+U single point, 36 runs (spin-polarised): from 12 s (20 atoms, 36 k-points, light settings) to 2.1 min (40 atoms, 100 k-points) on 16 vCPUs (AMD EPYC), summing to 18 min.", "r²SCAN+U search for the lowest filling of the orbitals, 2 runs (20 atoms, 12 k-points, spin-polarised, light settings): 31 s to 3.0 min each on 4 vCPUs.", "r²SCAN+U relaxation (20 atoms, 90 k-points, spin-polarised, 7 steps): 62 s on 16 vCPUs (AMD EPYC).", "r²SCAN+U single point with band energies, 3 runs (20 atoms, 200 k-points, spin-polarised): from 33 s (bands at 15 k-points) to 53 s (bands at 96 k-points) on 16 vCPUs (AMD EPYC), summing to 2.2 min.", "Together these used 6.2 vCPU-hours."]}}